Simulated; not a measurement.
{"formula": "SrB2S4", "space_group": "P2_1/c", "property": "point defect", "of": {"defect": "S vacancy", "site": ["S", "4e", 0.3708, 0.5998, 0.8301]}, "method": {"name": "DD-RSH-CAM supercell at one k-point, with the atoms held where r²SCAN left them after a search in PBEsol, and corrected for its size", "program": "VASP 6.6.1, with our DFT code for the band gap and the permittivities, and pydefect 0.10.1 for the correction", "known_error": "Seven anion vacancies' levels were 0.2 eV from measured ones on average."}, "notes": ["Only the nearest neighbours are listed, so longer bonds may be left out.", "The remaining notes are on the crystal's structure and ground state.", "The gap in r²SCAN is typically 20 to 30% too narrow, by our tests."], "caution": "Some of these results are doubtful; see the notes after them.", "values": {"host_band_gap_eV": 4.49, "stable_charges": [2, 0, -1, -2], "further_charges_may_be_stable": true, "transition_levels": [{"charges": "+2/0", "above_valence_band_eV": 2.12, "below_conduction_band_eV": 2.36}, {"charges": "0/-1", "above_valence_band_eV": 2.85, "below_conduction_band_eV": 1.64}, {"charges": "-1/-2", "above_valence_band_eV": 4.02, "below_conduction_band_eV": 0.47}]}, "structure": {"cell": {"a": 6.512, "b": 14.204, "c": 6.12, "beta": 109.98}, "sites": [["Sr", "4e", 0.1889, 0.1032, 0.3043], ["B", "4e", 0.2709, 0.7278, 0.8202], ["B", "4e", 0.4657, 0.5839, 0.5689], ["S", "4e", 0.0857, 0.7389, 0.0062], ["S", "4e", 0.2673, 0.0075, 0.8563], ["S", "4e", 0.3708, 0.5998, 0.8301], ["S", "4e", 0.4724, 0.1957, 0.0609]], "relaxed_in": "r²SCAN", "starting_structure": "a measured one from the Crystallography Open Database"}, "ground_state": {"method": "r²SCAN", "program": "our DFT code", "energy_above_hull_meV_per_atom": 0, "magnetic_order": "none"}, "notes_on_the_results": {"notes": ["Charges from +2 to −2 were calculated, in a supercell of 84 atoms whose images lie 10.3 Å apart. There, at one mean-value k-point, away from Γ, VASP relaxed 15 defect structures with PBEsol, and then, with r²SCAN, the best at each charge that the defect held. A relaxation stops, often at its first step in the second functional, once it is predicted to gain under 4 meV more in the first or 8 meV in the second, and that gain is counted. One that runs out of steps may have up to 50 meV left. The size correction (after Kumagai and Oba) uses a static permittivity of 8.4 to 10.9 by axis. Of three sites it is on the one that is lowest at a charge of +2, by 0.09 and 0.10 eV in PBEsol. Its other charges were started only there, and on another site its levels may differ. Of the four sites that S has, only three were calculated.", "VASP then ran DD-RSH-CAM on five of the defect's structures and on the perfect cell, with the atoms held. Those are the states that were stable in r²SCAN or might become so, and the hybrid hasn't tested any other charge. The valence-band top is the perfect cell's highest level, moved by r²SCAN's step from its k-point to the true top, and the gap of 4.5 eV is DD-RSH-CAM's by our DFT code. DD-RSH-CAM's share of exact exchange falls from 100% at short range to 21% at long range, which is the inverse of the crystal's electronic permittivity, and is half way between at 0.4 Å.", "As the Fermi level rises through the gap, the defect's charge seems to go from +2 to 0, then −1, then −2. (+2/0) lies 2.12 eV above the valence-band top and 2.36 eV below the conduction-band bottom. It takes more than one electron at once (negative U), and there the charge +1 lies 0.42 eV higher. (0/−1) lies 2.85 eV above the valence-band top and 1.64 eV below the conduction-band bottom. (−1/−2) lies 4.02 eV above the valence-band top and 0.47 eV below the conduction-band bottom.", "Counting from the valence-band top, the study from r²SCAN's energies, in HSE06's gap of 3.8 eV, has (+2/0) at 1.66 eV; (0/−1) at 2.33 eV; (−1/−2) at 3.52 eV. That puts (+2/0) 2.16 eV, (0/−1) 1.50 eV and (−1/−2) 0.31 eV below HSE06's conduction-band bottom.", "At a charge of +2, its 2 nearest B (at first 1.92 Å away) move about 0.55 Å outwards. At a charge of 0, its 2 nearest B (at first 1.92 Å away) move about 0.4 Å inwards. At a charge of −1, with one unpaired electron and 63% of the atoms' spin on one B, one B atom nearby moves 1.0 Å towards the site, and then has 1 B at 1.76 Å and 2 S at 1.91 Å. At a charge of −2, one B atom nearby moves 1.0 Å towards the site, and then has 1 B at 1.72 Å and 2 S at 1.94 Å.", "The study in r²SCAN has these doubts, which the hybrid hasn't tested. With the Fermi level at the conduction-band bottom, B on S's site and a distant vacancy of B together cost 3.2 eV less, so there this vacancy may turn into such a pair. A separate search, for the crystal's doping limits, found this defect lower, with a formation energy at the valence-band top of 4.43 eV at a charge of −1 and 7.11 eV at −2, though perhaps on another site. So a stable charge or a level may be missing or wrong here.", "In the study in r²SCAN, the last electron at a charge of −2 is bound hardly more deeply, if at all, than one that traps itself in the perfect crystal, which gains 0.72 eV with its self-interaction avoided. So it may belong or pass to the host, and that charge may not be stable."]}, "run_times": {"this_property": ["Our DFT code, r²SCAN DFPT permittivity and Born charges with their ground state (28 atoms, 20 k-points, 80-point k-mesh for the density and further k-points of its own for the field's response): 1.7 min on 16 vCPUs (AMD EPYC).", "Our DFT code, RPA@r²SCAN dielectric matrix at one q-point with its ground state (28 atoms, 3 k-points, 2,219 empty bands, 100 eV screening cutoff): 81 s on 16 vCPUs (AMD EPYC).", "Our DFT code, DD-RSH-CAM single point (28 atoms, 12 k-points): 77 s on 16 vCPUs (Intel Xeon 6975P-C).", "Our DFT code, DD-RSH-CAM's screened stand-in single point with band energies (28 atoms, 12 k-points, bands at 1 k-point): 2.4 min on 16 vCPUs (AMD EPYC).", "Our DFT code, r²SCAN single point (28 atoms, 20 k-points): 17 s on 4 vCPUs (AMD EPYC).", "Our DFT code, HSE06 single point with band energies (28 atoms, 12 k-points, bands at 1 k-point): 1.8 min on 16 vCPUs (AMD EPYC).", "Our DFT code, r²SCAN single point with band energies (28 atoms, 40 k-points, bands at 4 k-points): 12 s on 16 vCPUs (AMD EPYC).", "Our DFT code, r²SCAN DFPT Γ-point phonons, permittivity and Born charges with their ground state (28 atoms, 20 k-points, 80-point k-mesh for the density and further k-points of its own for the field's response): 2.5 min on 16 vCPUs (AMD EPYC).", "pydefect, finite-size charge corrections, 20 runs: 2 to 4 s each on 4 vCPUs, summing to 53 s.", "Its runs, timed or not, include those on the perfect crystal, and the semilocal search for the defect's structures."]}}